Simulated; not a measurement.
{"formula": "Sr2ZnSnS5", "space_group": "Cmc2_1", "property": "elastic stiffness", "method": {"name": "r²SCAN, from the stresses under strains of about 1% with the atoms relaxed, at 0 K", "program": "dft", "known_error": "In our tests of r²SCAN on semiconductors and insulators without moments, the bulk modulus was typically 6% from the measured one (167 crystals), and the shear modulus 4%, mostly too high (57)."}, "notes": ["The constants are the independent ones, in Voigt's notation, with x along a and y in the plane of a and b.", "The first three moduli are a polycrystal's, as Hill's means of Reuss's and Voigt's bounds, and they give the sound speeds and the Debye temperature. The hydrostatic bulk modulus is a single crystal's, in the limit of zero pressure. The minimum conductivity is Cahill's estimate of what vibrations alone would carry in the same solid fully disordered, at high temperature, and isn't the crystal's.", "An elastically stable crystal can still have unstable vibrations.", "The values leave out spin–orbit coupling."], "values": {"bulk_modulus_GPa": 46.8, "shear_modulus_GPa": 23.7, "young_modulus_GPa": 60.7, "poisson_ratio": 0.28, "elastically_stable": true, "elastic_constants_GPa": {"C11": 113, "C12": 28.9, "C13": 26.7, "C22": 75.9, "C23": 42.9, "C33": 51.5, "C44": 26.0, "C55": 31.8, "C66": 27.0}, "density_g_per_cm3": 4.11, "hydrostatic_bulk_modulus_GPa": 45.0, "bulk_modulus_bounds_GPa": [45.0, 48.6], "shear_modulus_bounds_GPa": [20.9, 26.4], "universal_anisotropy_index": 1.4, "bulk_over_shear_modulus": 1.98, "young_moduli_along_x_y_z_GPa": [97.9, 39.7, 26.2], "linear_compressibilities_along_x_y_z_per_TPa": [4.64, 3.39, 14.2], "longitudinal_sound_speed_km_per_s": 4.36, "transverse_sound_speed_km_per_s": 2.4, "mean_sound_speed_km_per_s": 2.67, "debye_temperature_K": 279, "minimum_lattice_thermal_conductivity_W_per_m_K": 0.62}, "structure": {"cell": {"a": 3.918, "b": 17.262, "c": 12.41}, "sites": [["Sr", "4a", 0, 0.1022, 0], ["Sr", "4a", 0, 0.1266, 0.3679], ["Zn", "4a", 0, 0.4403, 0.2404], ["Sn", "4a", 0, 0.215, 0.6543], ["S", "4a", 0, 0.0655, 0.6369], ["S", "4a", 0, 0.278, 0.0125], ["S", "4a", 0, 0.3017, 0.2956], ["S", "4a", 0, 0.3582, 0.6772], ["S", "4a", 0, 0.4983, 0.9002]], "relaxed_in": "r²SCAN", "starting_structure": "a calculated one from the Alexandria database"}, "ground_state": {"method": "r²SCAN", "program": "dft", "energy_above_hull_meV_per_atom": 44, "magnetic_order": "none"}, "notes_on_the_results": {"notes": ["The remaining notes are on the crystal's structure and ground state.", "At its size, the gap in r²SCAN is typically 20 to 40% too narrow, by our tests, and can be under half the real one."]}, "run_times": {"this_property": ["r²SCAN relaxation in a fixed cell for the elastic constants, 7 runs (18 atoms, 144 k-points): from 32 s (4 steps) to 84 s (6 steps) on 16 vCPUs, summing to 6.9 min.", "r²SCAN single point for the elastic constants (18 atoms, 144 k-points): 17 s on 16 vCPUs (AMD EPYC).", "Together these used 1.9 vCPU-hours."]}}